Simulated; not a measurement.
{"formula": "Co4Ni3", "space_group": "Immm", "property": "magnetic moments under pressure", "method": {"name": "r²SCAN, from cells of slightly less and more volume with the shape and atoms relaxed, at 0 K", "program": "dft", "known_error": "In our tests of r²SCAN on three strongly magnetic metals, the net moment's fall with pressure was within 12% of the measured one in two of them, but three times too small in YFe₂, and in 29 crystals whose d ln m/d ln V was 1 or more, another meta-GGA found no magnetic order in half, and typically differed by a factor of two in the rest."}, "notes": ["The remaining notes are on the crystal's structure and ground state.", "r²SCAN puts the magnetic metals Cr, Fe and Co too low in energy beside many of their compounds, so one that has been made can seem unstable, most of all where that element is among its competing phases.", "r²SCAN can give a metal moments that are too large, or that the real one lacks, and can choose the wrong order."], "values": {"log_moment_slope_with_log_volume": 0.56, "hydrostatic_bulk_modulus_GPa": 218}, "structure": {"cell": {"a": 2.423, "b": 3.598, "c": 17.09}, "sites": [["Co", "4i", 0, 0, 0.286], ["Co", "4i", 0, 0, 0.4284], ["Ni", "2a", 0, 0, 0], ["Ni", "4i", 0, 0, 0.1423]], "relaxed_in": "r²SCAN", "starting_structure": "a calculated one from the Alexandria database"}, "ground_state": {"method": "r²SCAN", "program": "dft", "energy_above_hull_meV_per_atom": 23, "magnetic_order": "ferromagnetic"}, "notes_on_the_results": {"notes": ["With 2% less and more volume (steps of 0.02 in ln V), and the shape and atoms relaxed, in the same magnetic order, the pressure changes by +4.56 and −4.16 GPa, which is a bulk modulus of 218 GPa. Each 1% of volume changes a by 0.28%, b by 0.39% and c by 0.33%.", "The integral of the spin density's size, which is 1.61 μB per atom, changes by −1.13% when squeezed and by +1.10% when stretched, so d ln m/d ln V is 0.56. The net moment changes by −0.093 and +0.091 μB per formula unit."]}, "run_times": {"this_property": ["r²SCAN relaxation in a fixed cell, 8 runs (7 atoms, 1,280 k-points, spin-polarised, 3 steps): 23 to 34 s each on 16 vCPUs (AMD EPYC), summing to 3.7 min."]}}